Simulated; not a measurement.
{"sort": "further dissociation", "process": "Steps of this sort occur in chemical vapour and atomic layer deposition. These molecules and this surface are one of many combinations that were calculated for comparison, and need not be a working process.", "equation": "SiH₃* → SiH₂* + H*", "notation": "A star marks what is bound to the surface. NiPr₂ is diisopropylamido.", "surface": "Its Si atom is bonded to one Ge of the face's own", "molecules": ["SiH₃(NiPr₂), (diisopropylamino)silane (DIPAS)"], "series": [{"series": "on several surfaces: first SiH₃(NiPr₂) dissociates at its bond to NiPr₂; and in this step the fragment gives H to the face", "what_changes": "the surface"}], "method": {"slab": "The slab was cut from the bulk crystal, with 7 atomic layers and an H-capped back. The lowest 2 layers and their H are held. The cell has r²SCAN+rVV10's own lattice constants. The p(2×2) buckling stands in for the real face's closely related c(4×2). For this record DFT relaxed all but the 32 held atoms of the slab's 97 (Ge₅₆SiC₆H₃₃N), in a periodic cell of 11.31 by 11.31 Å at 90° (1.28 nm²) that is 27.5 Å high.", "dft": "Plane-wave PAW DFT in our DFT code, with a cutoff of 510 eV (around which the plane waves fade out), a 2×2 mesh of k-points shifted from Γ by 0.5 and 0.5 of a step, Gaussian smearing of 0.01 eV and a dipole correction. Structures were converged on r²SCAN+rVV10's own forces, to 0.03 eV/Å unless a doubt says otherwise, by our optimiser, in which a learned potential only chooses the next point. Each energy is then a single point with a search for lower electronic states, magnetic ones included. The values in HSE06-D3(BJ), rev-vdW-DF2 and RPBE are such single points on r²SCAN+rVV10's structures, and not those methods' own minima or saddles. RPBE has no dispersion term, so can put a state that dispersion binds, as it does a large adsorbed molecule, far too high. The values on a finer k-mesh are single points on the same structures.", "search": "Paths were searched with the potential PET-MAD (PET-MAD-S 1.6, learned from r²SCAN without spin), with D3(BJ) added. From 14 choices of reacting atoms it relaxed 224 poses with the bonds half made, tried to climb from 39 of them to saddles, and drove the bonds from 20 other starts, and found 41 paths, repeats included. A second learned potential made 174 further searches for saddles. 7 of the lowest paths were then tried in DFT. The record gives one that runs downhill from the gas if there is one, and otherwise the lowest, preferring those without side reactions. Each saddle has a negative curvature in DFT, and was followed down on both sides. A lower path, or another reaction altogether, may exist.", "zero_point_terms": "They are harmonic, from the vibrations of 13 atoms at and around the reacting bonds, with all the others held. Each is for r²SCAN+rVV10's own states, and needn't suit a method whose value is between others.", "warnings": "The optimiser's points go through the program's interface for dynamics, which can warn of a trajectory's energy whenever the search jumps to an unrelated structure. A real change of electronic state at a given structure shows against its single point, and is then listed as a doubt."}, "known_errors": ["This sort of step hasn't been checked against measurements. Where 17 of our saddles' energies from the gas were set against experiments, mostly for small molecules on silicon and metals, r²SCAN+rVV10 was off by 0.38 eV on average (70% of their mean size), and too low in 16. On the same structures the error was 0.30 eV (55%) in rev-vdW-DF2, 0.28 eV (51%) in RPBE.", "In 97 random steps of this kind, searched with one potential, a second search with twice the tries found a path more than 0.1 eV lower, or one with no barrier, in 16, where barriers averaged 0.9 eV. Three slower ones hadn't ended, and neither search can find a mechanism that wasn't among its routes.", "On our structures, mostly of non-metals, VASP's single points repeated 133 of r²SCAN+rVV10's barriers to 0.008 eV on average (1% of their mean size), and 159 reaction energies to 0.012 eV (1%). A finer k-mesh moved such values by under 0.01 eV on average (under 1%), and by 0.17 eV at most.", "Energies are electronic ones, extrapolated to no smearing, with no zero-point, thermal or entropy terms and no spin–orbit coupling. They hold for this slab and coverage, and the slab's size wasn't varied for this case."], "doubts": ["Some of these results are doubtful; see the notes after them."], "reacting_bonds": {"site_and_mechanism": "towards a Ge atom bonded to three Ge, with the Si brought to a Ge atom bonded to three Ge", "bonds_to_form": ["H74–Ge54", "Si73–Ge50"], "bonds_to_break": ["Si73–H74"]}, "outcome": "Two saddles were found on the path.", "values": [{"quantity": "barrier"}, {"quantity": "reverse barrier"}, {"quantity": "reaction energy", "definition": "The energy of the path's end less that of the surface before the step. It's negative where the step releases energy. The product is the minimum in which this path ends, and may not be the lowest.", "eV": {"r²SCAN+rVV10": 0.26, "HSE06-D3(BJ)": 0.36, "rev-vdW-DF2": 0.63, "RPBE": 0.6, "r²SCAN+rVV10 on a finer k-mesh": 0.25}, "agreement": "The slab's 3 methods with dispersion agree on the sign, and span 0.37 eV, or 142% of r²SCAN+rVV10's value. RPBE, without dispersion, has the same sign as r²SCAN+rVV10."}, {"quantity": "reaction energy to the lowest product found", "definition": "The same equation's energy, to the lowest product of a separate search over sites and conformers, which a learned potential proposed and DFT relaxed. No path to that product was calculated. This case's series take this value. Its route or site, before it relaxed: towards a Ge atom bonded to three Ge, with the Si brought to a Ge atom bonded to three Ge. In it Ge51 is bonded to H75, Ge44, Ge43 and Ge56; Ge56 is bonded to Si73, Ge41, Ge51 and Ge48; Si73 is bonded to H76, H74, Ge56 and Ge49; H75 is bonded to Ge51. Its total moment in r²SCAN+rVV10 is 0.0 μB, unlike that of the path's end.", "eV": {"r²SCAN+rVV10": -0.18, "HSE06-D3(BJ)": -0.12, "rev-vdW-DF2": -0.01, "RPBE": 0.04, "r²SCAN+rVV10 on a finer k-mesh": -0.19}, "agreement": "The slab's 3 methods with dispersion agree on the sign, and span 0.17 eV, or 94% of r²SCAN+rVV10's value. RPBE, without dispersion, has the opposite sign to r²SCAN+rVV10."}], "notes": ["Where two minima follow each other on the path, the saddle between them wasn't located. They can differ in conformation or in bonding.", "rev-vdW-DF2's values are less sure, since the program warned of saddle 1 (changed spin).", "RPBE's values are less sure, since the program warned of saddle 1 (changed spin)."], "states": {"about": "All of these are r²SCAN+rVV10's, unless a key names another method. An atom's number is its place in the cell, and a bonded neighbour is any atom within about 1.3 times the sum of the covalent radii, which at a saddle can be a mere contact. Energies count from the surface before the step, with any arriving gas far away. An imaginary wavenumber is from DFT's curvature along a direction that the optimiser's model gave, so its size is a lower limit. Stiff vibrations are the harmonic ones above 1300 cm⁻¹, of the atoms around the reacting bonds alone. Bader's charges are left out where their basins were doubtful, and on a slab with covalent bonds between like atoms, where their signs can mislead. Löwdin's are on another scale, and are too positive by the electrons that their orbitals miss, as their mean shows. Atoms' moments are Hirshfeld's. A slab's gap and edges are those of the whole thin slab at its k-points, surface states and underside included, so they aren't the material's own. Those points omit Γ, so they can overstate even the slab's gap, and serve only to compare states. The dipole is the whole cell's, and is positive where its positive end is on top.", "in_order": [{"state": "the surface before the step", "is": "a minimum", "energy_eV": 0.0, "lengths_Å": {"H74–Ge54": 3.13, "Si73–Ge50": 4.55, "Si73–H74": 1.49}, "stiff_vibrations_per_cm": [2179, 2205, 2213], "bonded_neighbours_Å": {"Ge50": "Ge53 2.52, Ge47 2.52, Ge42 2.53", "Ge54": "Ge43 2.52, Ge46 2.52, Ge55 2.53", "Si73": "H75 1.49, H76 1.49, H74 1.49, Ge49 2.38", "H74": "Si73 1.49"}, "loewdin_charges_e": {"Ge50": -0.14, "Ge54": -0.1, "Si73": 0.42, "H74": -0.07, "mean of all atoms": 0.03}, "gap_eV": {"r²SCAN+rVV10": 0.58, "HSE06-D3(BJ)": 0.93}, "band_edges_from_the_vacuum_eV": {"r²SCAN+rVV10": {"highest_filled": -4.57, "lowest_empty": -3.99}, "HSE06-D3(BJ)": {"highest_filled": -4.75, "lowest_empty": -3.81}}, "dipole_e_Å": 0.16}, {"state": "the path's start", "is": "a minimum", "energy_eV": 0.01, "lengths_Å": {"H74–Ge54": 3.37, "Si73–Ge50": 4.56, "Si73–H74": 1.49}}, {"state": "intermediate 1", "is": "a minimum", "energy_eV": 0.07, "lengths_Å": {"H74–Ge54": 3.23, "Si73–Ge50": 4.44, "Si73–H74": 1.49}}, {"state": "saddle 1", "is": "a saddle", "energy_eV": 1.36, "lengths_Å": {"H74–Ge54": 1.65, "Si73–Ge50": 4.57, "Si73–H74": 2.11}, "angles_deg": {"Si73–H74–Ge54": 151, "H74–Si73–Ge50": 110}, "imaginary_wavenumber_per_cm": 596, "stiff_vibrations_per_cm": [1317, 2156, 2185], "bonded_neighbours_Å": {"Ge50": "Ge53 2.50, Ge47 2.52, Ge42 2.53", "Ge54": "H74 1.65, Ge43 2.45, Ge46 2.45, Ge55 2.61", "Si73": "H76 1.49, H75 1.49, Ge49 2.38", "H74": "Ge54 1.65"}, "loewdin_charges_e": {"Ge50": -0.13, "Ge54": 0.1, "Si73": 0.32, "H74": -0.05, "mean of all atoms": 0.03}, "moments_muB": {"cell": 2.0, "Ge55": 0.57, "Si73": 0.4, "Ge54": 0.17}, "gap_eV": {"r²SCAN+rVV10": 0.47, "HSE06-D3(BJ)": 0.76}, "dipole_e_Å": 0.19}, {"state": "intermediate 2", "is": "a minimum", "energy_eV": 1.08, "lengths_Å": {"H74–Ge54": 1.54, "Si73–Ge50": 4.46, "Si73–H74": 3.78}}, {"state": "intermediate 3", "is": "a minimum", "energy_eV": 1.12, "lengths_Å": {"H74–Ge54": 1.54, "Si73–Ge50": 4.3, "Si73–H74": 4.11}}, {"state": "saddle 2", "is": "a saddle", "energy_eV": 1.17, "lengths_Å": {"H74–Ge54": 1.54, "Si73–Ge50": 3.3, "Si73–H74": 4.32}, "angles_deg": {"Si73–H74–Ge54": 120, "H74–Si73–Ge50": 109}, "imaginary_wavenumber_per_cm": 52, "stiff_vibrations_per_cm": [2051, 2135, 2165], "bonded_neighbours_Å": {"Ge50": "Ge53 2.51, Ge42 2.51, Ge47 2.56", "Ge54": "H74 1.54, Ge46 2.45, Ge43 2.45, Ge55 2.50", "Si73": "H76 1.49, H75 1.49, Ge49 2.36", "H74": "Ge54 1.54"}, "loewdin_charges_e": {"Ge50": -0.11, "Ge54": 0.11, "Si73": 0.26, "H74": -0.02, "mean of all atoms": 0.03}, "moments_muB": {"cell": 0.0, "Si73": 0.55, "Ge55": -0.5}, "gap_eV": {"r²SCAN+rVV10": 0.44, "HSE06-D3(BJ)": 0.74}, "dipole_e_Å": 0.12}, {"state": "the path's end", "is": "a minimum", "energy_eV": 0.26, "lengths_Å": {"H74–Ge54": 1.54, "Si73–Ge50": 2.46, "Si73–H74": 4.59}, "stiff_vibrations_per_cm": [2045, 2141, 2162], "bonded_neighbours_Å": {"Ge50": "Ge42 2.45, Ge53 2.52, Ge47 2.52, Si73 2.46", "Ge54": "H74 1.54, Ge46 2.44, Ge43 2.45, Ge55 2.51", "Si73": "H76 1.49, H75 1.49, Ge50 2.46, Ge49 2.46", "H74": "Ge54 1.54"}, "loewdin_charges_e": {"Ge50": -0.04, "Ge54": 0.1, "Si73": 0.36, "H74": -0.02, "mean of all atoms": 0.03}, "moments_muB": {"cell": -2.0, "Ge55": -0.52, "Ge53": -0.5}, "gap_eV": {"r²SCAN+rVV10": 0.67, "HSE06-D3(BJ)": 0.99}, "dipole_e_Å": 0.17}]}, "structures": {"about": "Positions in Å of the reacting groups and the atoms that hold them, with the vacuum along +z. The slab is periodic in its plane, so two bonded atoms may be printed a cell apart. The minima and saddles are r²SCAN+rVV10's.", "the path's start": "Ge42 7.21 7.05 14.06; Ge43 15.38 9.84 14.08; Ge46 12.77 7.22 14.07; Ge47 9.87 9.74 14.04; Ge49 6.12 5.20 15.25; Ge50 8.89 8.07 15.66; Ge53 10.61 6.42 14.83; Ge54 13.67 8.93 15.68; Ge55 12.00 10.62 14.84; Si73 5.37 5.78 17.43; H74 15.40 6.51 17.29; H75 5.13 4.57 18.26; H76 6.34 6.65 18.13", "saddle 1": "Ge42 7.19 7.05 14.03; Ge43 15.49 9.92 13.97; Ge46 12.72 7.13 13.97; Ge47 9.94 9.77 14.12; Ge49 5.98 5.33 15.31; Ge50 8.85 8.09 15.64; Ge53 10.56 6.45 14.85; Ge54 13.69 8.94 15.30; Ge55 11.84 10.79 15.36; Si73 4.70 6.61 16.85; H74 14.56 8.07 16.40; H75 3.75 5.83 17.70; H76 5.47 7.54 17.72", "saddle 2": "Ge42 7.19 7.01 13.95; Ge43 15.47 9.91 14.02; Ge46 12.68 7.15 14.03; Ge47 9.88 9.76 14.11; Ge49 6.16 5.22 15.27; Ge50 8.76 8.02 15.63; Ge53 10.53 6.41 14.87; Ge54 13.54 9.08 15.28; Ge55 11.77 10.84 15.25; Si73 6.34 6.47 17.26; H74 13.97 8.66 16.69; H75 6.01 5.84 18.57; H76 5.53 7.72 17.13", "the path's end": "Ge42 7.17 6.92 13.69; Ge43 15.49 9.90 14.03; Ge46 12.63 7.16 14.01; Ge47 9.88 9.81 14.16; Ge49 6.30 5.30 15.31; Ge50 8.82 7.81 15.27; Ge53 10.74 6.19 15.24; Ge54 13.57 9.03 15.28; Ge55 11.83 10.83 15.32; Si73 7.03 7.12 16.80; H74 14.00 8.62 16.70; H75 7.29 6.89 18.25; H76 5.99 8.19 16.70"}, "notes_on_the_results": {"doubts": ["Another proposed path, which might be lower, came to nothing in DFT. The path has a hump, at which no saddle was found.", "The total spin changes between intermediate 1 and saddle 1. The crossing between the spin states wasn't calculated, and may lie higher or slow the step.", "The total spin changes between saddle 1 and intermediate 2. The crossing between the spin states wasn't calculated, and may lie higher or slow the step.", "The total spin changes between saddle 2 and the path's end. The crossing between the spin states wasn't calculated, and may lie higher or slow the step.", "The single point of saddle 1 has a force of 0.14 eV/Å, where the run that made its structure had 0.01.", "DFT gives the path's end an imaginary vibration, of 372i cm⁻¹, so it may be no true minimum."]}, "run_times": ["search for the lowest product with the learned potential PET-MAD and D3(BJ), 2 runs (97 atoms): 354 to 489 s each on 16 vCPUs (AMD EPYC, Intel Xeon).", "first guesses at the step's saddles with the learned potential PET-MAD and D3(BJ), 2 runs (97 atoms): 374 to 485 s each on 16 vCPUs (AMD EPYC, Intel Xeon).", "relaxations with a learned potential, and not DFT, 2 runs (97 atoms): 38 to 63 s each on one shared H100.", "checks of the proposed structures with the learned potential PET-MAD and D3(BJ), 3 runs (97 atoms): 17 to 159 s each on 8 vCPUs (AMD EPYC, Intel Xeon).", "r²SCAN+rVV10 relaxation in our DFT code, with the learned potential PET-MAD choosing the steps, 11 runs (72 to 97 atoms): 51 to 917 s each on 16 vCPUs (AMD EPYC, Intel Xeon).", "r²SCAN+rVV10 single point in our DFT code, with a search for lower electronic states, 23 runs (72 to 97 atoms): 140 to 927 s each on 16 vCPUs (AMD EPYC, AMD EPYC 9755, Intel Xeon, Intel Xeon 6975P-C, Intel Xeon Platinum 8375C).", "r²SCAN+rVV10 relaxation of a molecule in our DFT code, with the learned potential PET-MAD choosing the steps (25 atoms): 37 s on 8 vCPUs (AMD EPYC).", "r²SCAN+rVV10 single point of a molecule in our DFT code, with a search for lower electronic states (25 atoms): 50 s on 8 vCPUs (AMD EPYC).", "search for the step's paths with the learned potential PET-MAD and D3(BJ) (97 atoms): 7,354 s on 16 vCPUs (AMD EPYC).", "searches for saddles and their ends with a learned potential, and not DFT, 3 runs (97 atoms): 23 to 172 s each on one shared H100.", "r²SCAN+rVV10 search for saddles and their ends in our DFT code, with the learned potential PET-MAD choosing the steps, 2 runs (97 atoms): 8,537 to 36,184 s each on 16 vCPUs (Intel Xeon).", "rev-vdW-DF2 single point in our DFT code, with a search for lower electronic states, 2 runs (97 atoms): 171 to 256 s each on 16 vCPUs (AMD EPYC 9755, Intel Xeon).", "RPBE single point in our DFT code, with a search for lower electronic states, 2 runs (97 atoms): 180 to 312 s each on 16 vCPUs (Intel Xeon).", "HSE06-D3(BJ) single point in our DFT code, with a search for lower electronic states, 2 runs (97 atoms): 24 to 27 s each on one H100.", "r²SCAN+rVV10 single point in our DFT code, with a search for lower electronic states, 2 runs (97 atoms): 246 to 248 s each on 32 vCPUs (AMD EPYC).", "rev-vdW-DF2 single points on 3 structures in our DFT code, with a search for lower electronic states (97 atoms): 2,139 s on 16 vCPUs (Intel Xeon).", "RPBE single points on 3 structures in our DFT code, with a search for lower electronic states (97 atoms): 726 s on 16 vCPUs (AMD EPYC).", "HSE06-D3(BJ) single points on 3 structures in our DFT code, with a search for lower electronic states (97 atoms): 83 s on one H100.", "r²SCAN+rVV10 single points on 3 structures in our DFT code, with a search for lower electronic states (97 atoms): 3,687 s on 32 vCPUs (Intel Xeon).", "r²SCAN+rVV10 force constants by finite differences in our DFT code, 4 runs (97 atoms): 1,834 to 16,261 s each on 16 vCPUs (AMD EPYC, Intel Xeon)."]}